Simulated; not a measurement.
{"formula": "BiMn2O5", "space_group": "Pbam", "property": "relaxed structure and ground state", "method": {"name": "rVV10", "program": "VASP 6.6.1", "in_general": "The crystal is relaxed with density functional theory in VASP, a plane-wave PAW code, using rVV10, a nonlocal van der Waals functional, with spin. DFT starts from a learned potential's guess (PET-MAD or PET-OMat) where that lies near the starting structure, and from the starting structure too where the guess goes far. A few collinear magnetic orders are tried wherever a moment survives, and the relaxation keeps the starting symmetry unless such an order lowers it. All this is at 0 K, for perfectly ordered crystals, without zero-point energy, spin–orbit coupling or a Hubbard U. VASP gives the energies, forces and stresses, and our own optimiser moves the atoms and the cell, with the stress corrected for the finite cutoff.", "caveats": ["Spin–orbit coupling, which is left out, may narrow or close this gap. In our tests on 266 insulators with bismuth, pooled over methods from PBE and r²SCAN to hybrids and G₀W₀, it took 0.45 eV off the gap in the median, and up to 1.7.", "This functional's exchange is a GGA's, which makes a magnetic insulator's gap far too narrow, or closes it. In our test rev-vdW-DF2 gave NiCl₂ 1.0 eV, where HSE06 gave 4.2."]}, "notes": ["This functional's exchange is a GGA's, which makes a magnetic insulator's gap far too narrow, or closes it. In our test rev-vdW-DF2 gave NiCl₂ 1.0 eV, where HSE06 gave 4.2."], "caution": "Some of these results are doubtful; see the notes after them.", "structure": {"cell": {"a": 7.567, "b": 8.668, "c": 5.795}, "sites": [["Bi", "4g", 0.1514, 0.3312, 0], ["Mn", "4e", 0, 0, 0.2605], ["Mn", "4h", 0.0985, 0.6473, 0.5], ["O", "4f", 0, 0.5, 0.2853], ["O", "4g", 0.1555, 0.0537, 0], ["O", "4h", 0.1494, 0.0706, 0.5], ["O", "8i", 0.1081, 0.7971, 0.2551]], "relaxed_in": "rVV10", "starting_structure": "a measured one from the Crystallography Open Database", "before_relaxation": {"space_group": "Pbam", "cell": {"a": 7.54, "b": 8.534, "c": 5.766}, "sites": [["Bi", "4g", 0.1597, 0.3357, 0], ["Mn", "4e", 0, 0, 0.262], ["Mn", "4h", 0.093, 0.646, 0.5], ["O", "4f", 0, 0.5, 0.281], ["O", "4g", 0.147, 0.075, 0], ["O", "4h", 0.147, 0.082, 0.5], ["O", "8i", 0.114, 0.824, 0.25]]}}, "values": {"volume_Å3_per_atom": 11.88, "density_g_per_cm3": 6.97, "formation_energy_eV_per_atom": -1.797, "band_gap_eV": 0.75, "least_direct_gap_eV": 0.77, "magnetic_order": "antiferromagnetic", "net_spin_moment_μB_per_formula_unit": 0.0, "largest_atomic_spin_moment_μB": 2.96}, "measured": ["Measured at an unlisted temperature: a = 7.540 Å, b = 8.534 Å and c = 5.766 Å (Niizeki and Wachi, Zeitschrift für Kristallographie 127, 173, 1968; COD 9008146). The relaxed volume is 2.5% larger. In the measured cell, the relaxed fractional coordinates put every atom within 0.24 Å of its measured place. One Mn atom's nearest neighbours in the measured crystal include O at 1.73 Å, and in the relaxed one those two lie 1.94 Å apart."], "notes_on_the_results": {"notes": ["Relaxed BiMn₂O₅: space group Pbam, 32 atoms in the primitive cell, 11.88 Å³ per atom, 6.97 g/cm³", "Neighbours: Bi has 8 O at 2.36 to 2.70 Å. Mn1 has 6 O (2 at 1.89, 2 at 1.94 and 2 at 1.97 Å) [MnO₆ octahedron, angles 80 to 97°]. Mn2 has 5 O (2 at 1.92, 2 at 1.93 and 1 at 2.02 Å) [MnO₅ square pyramid]. O1 and O2 have 2 Mn at 1.93 to 1.97 Å (100° apart) and 2 Bi at 2.41 to 2.49 Å. O3 has 3 Mn (2 at 1.89 and 1 at 2.02 Å). O4 has 2 Mn at 1.92 and 1.94 Å (126° apart) and 2 Bi at 2.36 and 2.70 Å. The shortest Mn–Mn distance is 2.78 Å, Bi–Mn 3.37 Å and Bi–Bi 3.72 Å.", "DFT ends in this structure both from the starting structure and from a learned potential's guess.", "Formation energy: −1.797 eV per atom, from rhombohedral Bi (space group R-3m), antiferromagnetic γ-Mn (space group I4/mmm, not its usual form) and O₂ molecules.", "Magnetism: antiferromagnetic, with no net moment. Spins are parallel out to 2.78 Å, and opposed in all of the Mn2–Mn2 pairs at 2.96 Å and in all of the Mn1–Mn1 pairs at 3.02 Å. The moments within atomic spheres, whose radii are about 0.4 of each atom's shortest bond and so grow with it, are Mn1 ±2.21; Mn2 ±2.96 and ±2.92; O3 ±0.03; O4 0.00 μB.", "This is the lowest state found from 32 collinear starts. On the structure relaxed from parallel spins, rougher runs with fewer k-points give the states these energies in meV per Mn, by the share of pairs that are opposed: this order (none of Mn1–Mn1 at 2.81 Å, all of Mn2–Mn2 at 2.96 Å, all of Mn1–Mn1 at 3.02 Å and all of Mn1–Mn2 at 3.63 Å), −66; none of Mn1–Mn1 at 2.81 Å, all of Mn2–Mn2 at 2.96 Å, none of Mn1–Mn1 at 3.02 Å and all of Mn1–Mn2 at 3.63 Å, −63; all of Mn1–Mn1 at 2.81 Å, all of Mn2–Mn2 at 2.96 Å, none of Mn1–Mn1 at 3.02 Å, half of Mn1–Mn2 at 3.63 Å and none of Mn2–Mn2 at 4.18 Å, −54; parallel, 0. With each relaxed and with the full k-points, this state lies 77 meV per Mn below parallel spins. The list leaves out further states, from −53 up.", "This order shifts atoms by up to 0.01 Å, which is averaged out in the structure above.", "Band gap (rVV10): 0.75 eV, indirect. The least direct gap is 0.77 eV. That is in the zone of the magnetic cell, which is twice as large as the crystal's primitive cell and folds its bands. Spin–orbit coupling, which is left out, may narrow or close this gap. In our tests on 266 insulators with bismuth, pooled over methods from PBE and r²SCAN to hybrids and G₀W₀, it took 0.45 eV off the gap in the median, and up to 1.7."]}, "run_times": {"this_calculation": ["The learned potential PET-OMat, first guess at the structure, which DFT may not use (32 atoms): 13 s on 4 vCPUs (AMD EPYC).", "VASP, rVV10 single point, 41 runs (spin-polarised): from 2.5 min (32 atoms, 24 k-points, light settings) to 50 min (64 atoms, 16 k-points, light settings) on 32 vCPUs, summing to 6.8 h.", "The learned potential PET-OMat, finite-difference Hessian to precondition DFT's relaxation, 7 runs: from 14 s (32 atoms) to 23 s (64 atoms) on 4 vCPUs (AMD EPYC), summing to 2.2 min.", "VASP, rVV10 relaxation, 7 runs (spin-polarised): from 14 min (32 atoms, 24 k-points, 4 steps) to 2.0 h (64 atoms, 16 k-points, 5 steps) on 32 vCPUs, summing to 6.8 h.", "VASP, rVV10 single point with band energies (64 atoms, 32 k-points, bands at 71 k-points, spin-polarised): 5.0 h on 32 vCPUs (Intel Xeon).", "Together these used 597 vCPU-hours."]}}